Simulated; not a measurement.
{"series": "Be on Ga's site in β-Ga2O3, at each charge, as a scatterer of heat", "what_changes": "the charge", "about": "These values are gathered from the members' own records, and the series may have further members that aren't given here. A pair of members is compared in the methods that have both. The methods disagree on it if two put it in opposite orders, each by more than any stated margin, and it's otherwise too close to tell if one is within that margin. Signs are counted likewise. A percentage is null where the mean size is within the margin. Agreement between methods doesn't show that they're right.", "quantities": [{"quantity": "the thermal resistivity that 1e20 defects per cm³ add at 300 K, in m K/kW", "methods_and_checks": ["Each value is from VASP's force constants in that method, our T-matrix for one defect, and phono3py's Boltzmann equation, with our own sum over the three lowest branches. HSE06 and PBEsol take part of their force constants from r²SCAN, so the three aren't independent. Scattering by free carriers is left out, and for dopants that give them the measured added resistivity is typically four times r²SCAN's. For other impurities r²SCAN's is typically off by a factor of 1.6, either way. Both missed our pass mark of 1.5. Defects nearly always lower the conductivity, so the tally of signs says little here."], "members": [{"member": "a charge of +1", "note": "It's at 4i (0.0907, 0, 0.295).", "r²SCAN": 16.4, "HSE06": 15.3, "PBEsol": 16.8}, {"member": "a charge of −1", "note": "It's at 4i (0.0907, 0, 0.295).", "r²SCAN": 4.55, "HSE06": 4.8, "PBEsol": 4.58}], "agreement": {"all methods": {"on_each_member's_sign": {"agree": 2, "disagree": 0}, "on_each_pair's_order": {"agree": 1, "disagree": 0}}, "HSE06 against r²SCAN": {"on_each_member's_sign": {"agree": 2, "disagree": 0}, "on_each_pair's_order": {"agree": 1, "disagree": 0}, "mean_difference": -0.425, "mean_absolute_difference_as_percent_of_the_mean_size": 6.4, "mean_absolute_difference_in_changes_between_members_as_percent_of_their_mean_size": 11.4}, "PBEsol against r²SCAN": {"on_each_member's_sign": {"agree": 2, "disagree": 0}, "on_each_pair's_order": {"agree": 1, "disagree": 0}, "mean_difference": 0.215, "mean_absolute_difference_as_percent_of_the_mean_size": 2.1, "mean_absolute_difference_in_changes_between_members_as_percent_of_their_mean_size": 3.1}}}, {"quantity": "the fall in the conductivity, as a mean over directions, at 300 K with 1e20 defects per cm³, in per cent", "methods_and_checks": ["Each value is from VASP's force constants in that method, our T-matrix for one defect, and phono3py's Boltzmann equation, with our own sum over the three lowest branches. HSE06 and PBEsol take part of their force constants from r²SCAN, so the three aren't independent. Scattering by free carriers is left out, and for dopants that give them the measured added resistivity is typically four times r²SCAN's. For other impurities r²SCAN's is typically off by a factor of 1.6, either way. Both missed our pass mark of 1.5. Defects nearly always lower the conductivity, so the tally of signs says little here."], "members": [{"member": "a charge of +1", "note": "It's at 4i (0.0907, 0, 0.295).", "r²SCAN": 23.8, "HSE06": 20.1, "PBEsol": 22.4}, {"member": "a charge of −1", "note": "It's at 4i (0.0907, 0, 0.295).", "r²SCAN": 8.0, "HSE06": 7.3, "PBEsol": 7.3}], "agreement": {"margin": 1.0, "all methods": {"on_each_member's_sign": {"agree": 2, "disagree": 0}, "on_each_pair's_order": {"agree": 1, "disagree": 0}}, "HSE06 against r²SCAN": {"on_each_member's_sign": {"agree": 2, "disagree": 0}, "on_each_pair's_order": {"agree": 1, "disagree": 0}, "mean_difference": -2.2, "mean_absolute_difference_as_percent_of_the_mean_size": 13.8, "mean_absolute_difference_in_changes_between_members_as_percent_of_their_mean_size": 19.0}, "PBEsol against r²SCAN": {"on_each_member's_sign": {"agree": 2, "disagree": 0}, "on_each_pair's_order": {"agree": 1, "disagree": 0}, "mean_difference": -1.05, "mean_absolute_difference_as_percent_of_the_mean_size": 6.6, "mean_absolute_difference_in_changes_between_members_as_percent_of_their_mean_size": 4.4}}}, {"quantity": "the guest's mean stiffness against being moved alone, as a change in per cent from that of the atom that it replaces", "methods_and_checks": ["Each value is from VASP's force constants in that method, our T-matrix for one defect, and phono3py's Boltzmann equation, with our own sum over the three lowest branches. HSE06 and PBEsol take part of their force constants from r²SCAN, so the three aren't independent. Scattering by free carriers is left out, and for dopants that give them the measured added resistivity is typically four times r²SCAN's. For other impurities r²SCAN's is typically off by a factor of 1.6, either way. Both missed our pass mark of 1.5."], "members": [{"member": "a charge of +1", "note": "It's at 4i (0.0907, 0, 0.295).", "r²SCAN": -34.0, "HSE06": -31.0, "PBEsol": -29.0}, {"member": "a charge of −1", "note": "It's at 4i (0.0907, 0, 0.295).", "r²SCAN": -51.0, "HSE06": -49.0, "PBEsol": -47.0}], "agreement": {"margin": 2.0, "all methods": {"on_each_member's_sign": {"agree": 2, "disagree": 0}, "on_each_pair's_order": {"agree": 1, "disagree": 0}}, "HSE06 against r²SCAN": {"on_each_member's_sign": {"agree": 2, "disagree": 0}, "on_each_pair's_order": {"agree": 1, "disagree": 0}, "mean_difference": 2.5, "mean_absolute_difference_as_percent_of_the_mean_size": 5.9, "mean_absolute_difference_in_changes_between_members_as_percent_of_their_mean_size": 5.9}, "PBEsol against r²SCAN": {"on_each_member's_sign": {"agree": 2, "disagree": 0}, "on_each_pair's_order": {"agree": 1, "disagree": 0}, "mean_difference": 4.5, "mean_absolute_difference_as_percent_of_the_mean_size": 10.6, "mean_absolute_difference_in_changes_between_members_as_percent_of_their_mean_size": 5.9}}}]}